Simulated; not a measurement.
{"title": "an adsorbed PtF₅ taking F from the terrace, and leaving as PtF₆, on Pt(111) with 1 F on the cell's terrace", "sort": "a metal adatom's uptake of a ligand, and its desorption", "process": "chemical etching, by neutral molecules or atoms in a vacuum, with no ions, light or solvent", "equation": "*PtF₅ + *F → PtF₆(g)", "notation": "A star marks an atom or group that is bound to the metal, and (g) one molecule in the gas. The adatom is written with every ligand that touches it, whether or not that also touches the terrace.", "surface": "Pt(111), with one Pt adatom as *PtF₅, and 1 further F on the terrace in each cell (0.9 per nm²). A learned potential relaxed 240 arrangements, and DFT 1 of the lowest that have just those ligands on the adatom, a further F near it and a whole terrace. The lowest that kept those ligands and the terrace in DFT is used, and another form may be lower.", "series": [{"series": "A metal's adatom takes a ligand from the terrace and desorbs (the element that it takes: F; the atoms of that element that it already has: 5; its other ligands, which are O atoms: 0; the atoms of that element on the cell's terrace: 1)", "what_changes": "the metal and its face", "here": "Pt on Pt(111)"}, {"series": "A metal's adatom takes a ligand from the terrace and desorbs (the metal and its face: Pt on Pt(111); the element that it takes: F; its other ligands, which are O atoms: 0; the atoms of that element on the cell's terrace: 1)", "what_changes": "the atoms of that element that it already has", "here": 5}, {"series": "A metal's adatom takes a ligand from the terrace and desorbs (the metal and its face: Pt on Pt(111); the element that it takes: F; the atoms of that element that it already has: 5; its other ligands, which are O atoms: 0)", "what_changes": "the atoms of that element on the cell's terrace", "here": 1}], "method": {"slab": "The slab was cut from the bulk crystal, with 4 atomic layers. The lowest 2 are held at the bulk's places. For this record DFT relaxed all but the 32 held atoms of the slab's 71 (Pt₆₅F₆), in a periodic cell of 11.10 by 11.10 Å at 120° (1.07 nm²) that is 25 Å high.", "dft": "Plane-wave PAW DFT, with a cutoff of 570 eV (around which the plane waves fade out), a 3×3 mesh of k-points centred on Γ, Gaussian smearing of 0.2 eV and a dipole correction. Each gas is one molecule in a box, at the same cutoff. Structures were converged on r²SCAN+rVV10's own forces, to 0.03 eV/Å unless a doubt says otherwise, by our optimiser, in which a learned potential only chooses the next point. Each energy is then a single point with a search for lower electronic states, magnetic ones included. The values in rev-vdW-DF2 and RPBE are such single points on r²SCAN+rVV10's structures, and not those methods' own minima or saddles. RPBE has no dispersion term, so can put a state that dispersion binds, as it does a large adsorbed molecule, far too high.", "search": "Paths were searched with the potential PET-MAD (PET-MAD-S 1.6, learned from r²SCAN without spin), with D3(BJ) added. From 2 choices of reacting atoms it relaxed 109 poses with the bonds half made, tried to climb from 3 of them to saddles, and drove the bonds from 10 other starts, and found 5 paths, repeats included. The choices were of these sorts: with F pulled along the terrace; with F pulled off the terrace. 4 of the lowest paths were then tried in DFT. The record gives the lowest, preferring those without side reactions. Each saddle has a negative curvature in DFT, and was followed down on both sides. A lower path, or another reaction altogether, may exist. Beside those counts, a second search from 22 new starts, with another learned potential, offered DFT one further path. A further search with the first potential set a terrace's F down all around the group, and pulled it in from 1 place where it came to rest. That gave no path, or none that looked clearly better, for DFT to follow.", "zero_point_terms": "They are harmonic, from the vibrations of 9 atoms at and around the reacting bonds, with all the others held.", "warnings": "The optimiser's points go through the program's interface for dynamics, which can warn of a trajectory's energy whenever the search jumps to an unrelated structure. A real change of electronic state at a given structure shows against its single point, and is then listed as a doubt."}, "known_errors": ["This sort of step hasn't been checked against measurements. In a related check of 14 measured bonds of H, O, Cl and I atoms to metals, r²SCAN+rVV10 overbound by a mean 12% (28% in the four with a halogen), where RPBE erred by 5%.", "In 25 such steps whose site and path were searched again, from other seeds and harder, the barrier moved by a mean 0.09 eV (16%). It fell by 0.1 to 0.2 eV in four, and rose by 0.1 to 0.5 eV in six. ", "Energies are electronic ones, extrapolated to no smearing, with no zero-point, thermal or entropy terms and no spin–orbit coupling. They hold for this slab and coverage, and the slab's size wasn't varied for this case.", "The adatom stands for one that a step edge, an ion or earlier etching has supplied, and the cost of making it isn't included. Real metals often etch through a thicker reacted layer, or as dimers and trimers, which weren't calculated."], "doubts": ["The leaving molecule has an open shell, for which semilocal DFT without spin–orbit coupling is less sure. That bears only on the energies to the gas.", "Some of these results are doubtful; see the notes after them."], "reacting_bonds": {"mechanism_searched": "The adatom binds one more F, which may also stay bound to the terrace. The path ends at the adsorbed PtF₆, if that has a minimum, and the desorption is then given only as an energy.", "bonds_to_form": ["Pt65–F71"], "bonds_free_to_break_or_stay": ["Pt58–F71"]}, "outcome": "One saddle was found on the path. The step's largest rise is from the surface before the step to the products apart. Another ligand's bond also changes on the way, so the path isn't that of this uptake alone. The barrier counts from before a move of 2.4 Å to the path's start, whose own saddle wasn't located. At the path's end the new ligand is on 1 terrace atom.", "values": [{"quantity": "barrier, on a path with further reactions", "definition": "The energy of the saddle less that of the surface before the step. The path itself starts 0.10 eV above the latter, and no barrier between those two was calculated.", "eV": {"r²SCAN+rVV10": 0.87, "rev-vdW-DF2": 0.84, "RPBE": 0.97}, "agreement": "The slab's 2 methods with dispersion span 0.03 eV, or 3% of r²SCAN+rVV10's value.", "zero_point_term_to_add_eV": {"r²SCAN+rVV10": -0.02}}, {"quantity": "reverse barrier, with further reactions", "definition": "The energy of the saddle less that of the path's end. It isn't that of the equation as written, since other bonds have changed too (in the path's end, Pt65–F66 parted).", "eV": {"r²SCAN+rVV10": 0.77, "rev-vdW-DF2": 0.73, "RPBE": 0.82}, "agreement": "The slab's 2 methods with dispersion span 0.04 eV, or 5% of r²SCAN+rVV10's value.", "zero_point_term_to_add_eV": {"r²SCAN+rVV10": -0.02}}, {"quantity": "largest rise", "definition": "Each method's own largest rise from one state to a later one, between the reactants and the products, among the states that it calculated. In r²SCAN+rVV10 it's from the surface before the step to the products apart.", "eV": {"r²SCAN+rVV10": 4.03, "rev-vdW-DF2": 3.2, "RPBE": 1.78}, "agreement": "The slab's 2 methods with dispersion span 0.83 eV, or 21% of r²SCAN+rVV10's value.", "zero_point_term_to_add_eV": {"r²SCAN+rVV10": 0.01}}, {"quantity": "reaction energy", "definition": "The energy of the products apart less that of the surface before the step. It's negative where the step releases energy. The surface after was relaxed from this path's end, and may not be in its lowest form.", "eV": {"r²SCAN+rVV10": 4.03, "rev-vdW-DF2": 3.2, "RPBE": 1.78}, "agreement": "The slab's 2 methods with dispersion agree on the sign, and span 0.83 eV, or 21% of r²SCAN+rVV10's value. RPBE, without dispersion, has the same sign as r²SCAN+rVV10.", "zero_point_term_to_add_eV": {"r²SCAN+rVV10": 0.01}}, {"quantity": "reaction energy before anything leaves, with further reactions", "definition": "The energy of the path's end less that of the surface before the step. The path's end may not be the adsorbed product's lowest form. It isn't that of the equation as written, since other bonds have changed too (in the path's end, Pt65–F66 parted).", "eV": {"r²SCAN+rVV10": 0.1, "rev-vdW-DF2": 0.11, "RPBE": 0.15}, "agreement": "The slab's 2 methods with dispersion agree on the sign, and span 0.01 eV. RPBE, without dispersion, has the same sign as r²SCAN+rVV10.", "zero_point_term_to_add_eV": {"r²SCAN+rVV10": 0.0}}, {"quantity": "desorption energy of what leaves, with further reactions", "definition": "The energy of the products apart less that of the path's end. It includes the surface's relaxation afterwards, and no barrier to it was searched for. The path's end may not be the adsorbed product's lowest form. It isn't that of the equation as written, since other bonds have changed too (in the path's end, Pt65–F66 parted).", "eV": {"r²SCAN+rVV10": 3.93, "rev-vdW-DF2": 3.09, "RPBE": 1.62}, "agreement": "The slab's 2 methods with dispersion agree on the sign, and span 0.84 eV, or 21% of r²SCAN+rVV10's value. RPBE, without dispersion, has the same sign as r²SCAN+rVV10.", "zero_point_term_to_add_eV": {"r²SCAN+rVV10": 0.0}}, {"quantity": "reaction energy to the lowest adsorbed product found", "definition": "The energy of the lowest adsorbed product of a separate search, to which no path was calculated, less that of the surface before the step. In it the adatom is clear of the terrace, and has F at 1.88 Å (clear of the terrace), F at 1.88 Å (clear of the terrace), F at 1.88 Å (clear of the terrace), F at 2.01 Å (on 1 terrace atom), F at 2.01 Å (on 1 terrace atom) and F at 2.01 Å (on 1 terrace atom).", "eV": {"r²SCAN+rVV10": 0.19, "rev-vdW-DF2": 0.11, "RPBE": -0.21}, "agreement": "The slab's 2 methods with dispersion agree on the sign, and span 0.08 eV, or 42% of r²SCAN+rVV10's value. RPBE, without dispersion, has the opposite sign to r²SCAN+rVV10."}, {"quantity": "desorption energy from the lowest adsorbed product found", "definition": "The energy of the products apart less that of this adsorbed product. No barrier to it was searched for.", "eV": {"r²SCAN+rVV10": 3.84, "rev-vdW-DF2": 3.08, "RPBE": 1.99}, "agreement": "The slab's 2 methods with dispersion agree on the sign, and span 0.76 eV, or 20% of r²SCAN+rVV10's value. RPBE, without dispersion, has the same sign as r²SCAN+rVV10."}], "states": {"about": "All of these are r²SCAN+rVV10's, unless a key names another method. An atom's number is its place in the cell, and a bonded neighbour is any atom within about 1.3 times the sum of the covalent radii, which at a saddle can be a mere contact. Energies count from the surface before the step, with any arriving gas far away. An imaginary wavenumber is from DFT's curvature along a direction that the optimiser's model gave, so its size is a lower limit. Atoms' moments are Hirshfeld's. Where a molecule has no bound empty level, its LUMO is a state of its box. A d band's centre is taken from 10 eV below the Fermi level to 5 eV above. The dipole is the whole cell's, and is positive where its positive end is on top.", "in_order": [{"state": "the surface before the step", "is": "a minimum", "energy_eV": 0.0, "lengths_Å": {"Pt65–F71": 4.93, "Pt58–F71": 1.93}, "bonded_neighbours_Å": {"Pt58": "F71 1.93, 9 Pt at 2.73 to 2.85", "Pt65": "F66 1.92, F67 1.94, F69 1.97, F68 1.97, F70 2.00, Pt49 2.54", "F71": "Pt58 1.93"}, "bader_charges_e": {"Pt58": 0.35, "Pt65": 1.7, "F71": -0.53}, "work_function_eV": 7.71, "d_band_centres_from_the_fermi_level_eV": {"Pt58": -2.81, "Pt65": -2.5}, "dipole_e_Å": -1.11}, {"state": "the path's start", "is": "a minimum", "energy_eV": 0.1, "lengths_Å": {"Pt65–F71": 3.71, "Pt58–F71": 1.94}, "other_bonds_since_the_reactants": "Pt49–F69, Pt53–Pt65 and Pt54–F66 formed, and Pt49–Pt65, Pt53–F68 and Pt64–F69 parted"}, {"state": "the saddle", "is": "a saddle", "energy_eV": 0.87, "lengths_Å": {"Pt65–F71": 2.55, "Pt58–F71": 1.97}, "angles_deg": {"Pt58–F71–Pt65": 105}, "imaginary_wavenumber_per_cm": 174, "bonded_neighbours_Å": {"Pt58": "F71 1.97, 9 Pt at 2.72 to 2.88", "Pt65": "F70 1.90, F67 1.94, F69 1.98, F68 1.99, Pt53 2.49", "F71": "Pt58 1.97"}, "bader_charges_e": {"Pt58": 0.31, "Pt65": 1.66, "F71": -0.55}, "work_function_eV": 7.54, "dipole_e_Å": -1.01, "other_bonds_since_the_reactants": "Pt49–F69, Pt53–Pt65, Pt54–F66 and Pt57–F68 formed, and Pt49–Pt65, Pt52–F70, Pt53–F68, Pt64–F69 and Pt65–F66 parted"}, {"state": "the path's end", "is": "a minimum", "energy_eV": 0.1, "lengths_Å": {"Pt65–F71": 1.98, "Pt58–F71": 2.24}, "bonded_neighbours_Å": {"Pt58": "F71 2.24, 9 Pt at 2.75 to 2.86", "Pt65": "F69 1.91, F67 1.93, F70 1.97, F71 1.98, F68 2.00, Pt53 2.56", "F71": "Pt65 1.98, Pt58 2.24"}, "bader_charges_e": {"Pt58": 0.17, "Pt65": 1.7, "F71": -0.54}, "work_function_eV": 7.65, "dipole_e_Å": -1.07, "other_bonds_since_the_reactants": "Pt53–Pt65, Pt54–F66, Pt56–F70 and Pt57–F68 formed, and Pt49–Pt65, Pt52–F70, Pt53–F68, Pt64–F69 and Pt65–F66 parted"}, {"state": "the surface after the step", "is": "a minimum", "bonded_neighbours_Å": {"Pt58": "9 Pt at 2.77 to 2.79"}, "bader_charges_e": {"Pt58": -0.05}, "work_function_eV": 5.82, "dipole_e_Å": 0.0}, {"state": "the leaving gas", "is": "a molecule of PtF₆", "lengths_Å": {"Pt65–F71": 1.86}, "bonded_neighbours_Å": {"Pt65": "F69 1.86, F68 1.86, F66 1.86, F67 1.86, F71 1.86, F70 1.86", "F71": "Pt65 1.86"}, "bader_charges_e": {"Pt65": 2.54, "F71": -0.42}, "moments_muB": {"molecule": 2.0, "Pt65": 0.91, "F66": 0.18, "F67": 0.18, "F68": 0.18}, "homo_lumo_gap_eV": {"r²SCAN+rVV10": 0.29}}]}, "structures": {"about": "Positions in Å of the reacting groups and the atoms that hold them, with the vacuum along +z. The minima and saddles are r²SCAN+rVV10's. The slab is periodic in its plane, so two bonded atoms may be printed a cell apart.", "the path's start": "Pt49 -0.21 6.40 12.76; Pt52 1.33 3.95 12.84; Pt53 2.66 6.37 12.72; Pt54 1.27 8.82 12.87; Pt56 4.10 3.97 12.78; Pt57 5.46 6.37 12.78; Pt58 4.11 8.80 12.82; Pt65 1.82 6.34 15.14; F66 1.68 8.31 15.01; F67 1.40 6.37 17.03; F68 3.71 6.26 15.42; F69 -0.16 6.36 14.86; F70 1.75 4.37 15.04; F71 4.34 9.04 14.73", "the saddle": "Pt49 0.00 6.45 12.86; Pt52 1.38 4.01 12.76; Pt53 2.78 6.41 12.62; Pt54 1.35 8.90 12.80; Pt56 4.17 4.01 12.76; Pt57 5.56 6.45 12.86; Pt58 4.21 8.90 12.80; Pt65 2.79 6.51 15.11; F66 1.55 8.72 14.75; F67 2.80 6.87 17.02; F68 4.77 6.36 15.02; F69 0.82 6.35 15.04; F70 2.80 4.61 15.16; F71 4.01 8.72 14.75", "the path's end": "Pt49 0.09 6.37 12.78; Pt52 1.45 3.97 12.77; Pt53 2.89 6.37 12.72; Pt54 1.44 8.80 12.82; Pt56 4.22 3.95 12.83; Pt57 5.77 6.40 12.76; Pt58 4.29 8.82 12.87; Pt65 3.73 6.34 15.14; F66 1.22 9.04 14.73; F67 4.15 6.36 17.03; F68 5.71 6.36 14.86; F69 1.84 6.26 15.42; F70 3.79 4.37 15.04; F71 3.88 8.31 15.01"}, "notes_on_the_results": {"doubts": ["The program warned of the electronic state or energy of the lowest adsorbed product (unconfirmed nonmagnetic state).", "By the path's end, Pt65–F66 parted too. The equation doesn't show that, and the energies include it.", "Another proposed path, which might be lower, came to nothing in DFT. It reacted in another way first.", "The program warned of the electronic state or energy of the surface before the step (unconfirmed nonmagnetic state).", "The program warned of the electronic state or energy of the path's start (unconfirmed nonmagnetic state).", "The program warned of the electronic state or energy of the saddle (unconfirmed nonmagnetic state).", "The program warned of the electronic state or energy of the path's end (unconfirmed nonmagnetic state).", "The program warned of the electronic state or energy of the surface after the step (unconfirmed nonmagnetic state)."]}, "run_times": ["search for an adatom's site with the learned potential PET-MAD and D3(BJ), 2 runs (71 atoms): 788 to 803 s each on 16 vCPUs (AMD EPYC).", "r²SCAN+rVV10 relaxation, with the learned potential PET-MAD choosing the steps, 4 runs (64 to 71 atoms): 196 to 592 s each on 16 vCPUs (AMD EPYC, Intel Xeon).", "r²SCAN+rVV10 single point, with a search for lower electronic states, 7 runs (64 to 71 atoms): 1,340 to 3,575 s each on 16 vCPUs (AMD EPYC, Intel Xeon, Intel Xeon 6975P-C).", "r²SCAN+rVV10 relaxations of a molecule in the DFT code, from several shapes and spins (7 atoms): 653 s on 8 vCPUs (AMD EPYC).", "search for the step's paths with the learned potential PET-MAD and D3(BJ) (71 atoms): 2,338 s on 16 vCPUs (AMD EPYC).", "starts for a second search with the learned potential PET-MAD and D3(BJ) (71 atoms): 639 s on 8 vCPUs (AMD EPYC).", "searches for saddles and their ends with a learned potential, and not DFT (71 atoms): 66 s on one shared H100.", "single points on a second search's paths with the learned potential PET-MAD and D3(BJ) (71 atoms): 57 s on 4 vCPUs (AMD EPYC).", "r²SCAN+rVV10 search for saddles and their ends in the DFT code, with the learned potential PET-MAD choosing the steps (71 atoms): 5,273 s on 16 vCPUs (Intel Xeon).", "r²SCAN+rVV10 relaxation of a molecule in the DFT code, with the learned potential PET-MAD choosing the steps (7 atoms): 110 s on 8 vCPUs (AMD EPYC).", "r²SCAN+rVV10 single point of a molecule in the DFT code, with a search for lower electronic states (7 atoms): 135 s on 8 vCPUs (Intel Xeon).", "r²SCAN+rVV10 relaxation of a molecule in the DFT code, with the learned potential PET-MAD choosing the steps (7 atoms): 119 s on 16 vCPUs (AMD EPYC).", "r²SCAN+rVV10 single point of a molecule in the DFT code, with a search for lower electronic states (7 atoms): 64 s on 16 vCPUs (AMD EPYC).", "rev-vdW-DF2 single point of a molecule in the DFT code, with a search for lower electronic states (7 atoms): 61 s on 8 vCPUs (AMD EPYC).", "RPBE single point of a molecule in the DFT code, with a search for lower electronic states (7 atoms): 47 s on 8 vCPUs (AMD EPYC).", "rev-vdW-DF2 single point, with a search for lower electronic states, 2 runs (71 atoms): 413 to 1,000 s each on 16 vCPUs (AMD EPYC, Intel Xeon).", "RPBE single point, with a search for lower electronic states, 2 runs (71 atoms): 777 to 1,244 s each on 16 vCPUs (AMD EPYC, Intel Xeon).", "rev-vdW-DF2 single points on 3 structures in the DFT code, with a search for lower electronic states (71 atoms): 1,061 s on 16 vCPUs (AMD EPYC).", "RPBE single points on 3 structures in the DFT code, with a search for lower electronic states (71 atoms): 3,438 s on 16 vCPUs (Intel Xeon Platinum 8259CL).", "r²SCAN+rVV10 force constants by finite differences in the DFT code, 4 runs (64 to 71 atoms): 1,085 to 7,317 s each on 16 vCPUs (AMD EPYC, Intel Xeon).", "r²SCAN+rVV10 force constants by finite differences in the DFT code (7 atoms): 519 s on 8 vCPUs (AMD EPYC).", "search for paths from an adatom's other sides with the learned potential PET-MAD and D3(BJ) (71 atoms): 1,808 s on 16 vCPUs (AMD EPYC)."]}